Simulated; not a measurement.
{"formula": "Sc3InN", "space_group": "Pm-3m", "property": "vacancy", "of": {"defect": "In vacancy", "charge": 0}, "method": {"name": "r²SCAN supercell, relaxed in a fixed cell", "program": "dft", "known_error": "In 25 pure metals the vacancy's energy was 0.3 eV from the measured one on average and up to 1.1 eV off; no alloy or metallic compound was checked, and of magnetic compounds only two oxides, whose O vacancies were 0.3 and 0.9 eV too high."}, "notes": ["It is in a supercell of 50 atoms that repeats every 10.0 Å.", "In the compound the chemical potential of In is at most its element's, and wherever it is lower, the vacancy costs less by as much."], "caution": "Some of these results are doubtful; see the notes after them.", "structure": {"cell": {"a": 4.455}, "sites": [["Sc", "3c", 0, 0.5, 0.5], ["In", "1a", 0, 0, 0], ["N", "1b", 0.5, 0.5, 0.5]], "relaxed_in": "r²SCAN", "starting_structure": "a measured one from the Crystallography Open Database"}, "values": {"formation_energy_with_its_atom_put_in_its_element_eV": 4.54, "the_same_with_no_atom_moved_eV": 4.56, "element_as": "tetragonal In (space group I4/mmm)", "change_of_net_moment_muB": null}, "ground_state": {"method": "r²SCAN", "program": "dft", "energy_above_hull_meV_per_atom": 0, "magnetic_order": "none"}, "notes_on_the_results": {"notes": ["Relaxing moves the nearest atoms: 12 Sc by 0.01 Å outwards on average.", "A learned potential (PET-OMat) gave DFT its first guess, and found no other low minimum by pushing the atoms around this vacancy.", "It came out with a moment of 2.9 μB, which isn't settled, since r²SCAN gives false moments to some non-magnetic metals."]}, "run_times": {"this_property": ["The learned potential PET-OMat, relaxations of a supercell with a vacancy (49 atoms, 1 defect position): 29 s on 16 vCPUs (AMD EPYC).", "r²SCAN relaxation in a fixed cell, 3 runs (3×3×3 k-mesh): from 84 s (50 atoms, 4 steps) to 8.0 min (49 atoms, spin-polarised, 3 steps) on 16 vCPUs, summing to 11 min.", "r²SCAN single point, 3 runs (49 atoms, 3×3×3 k-mesh, spin-polarised): 90 s to 5.6 min each on 16 vCPUs, summing to 11 min.", "r²SCAN single point, 2 runs (5 atoms): 8 s (270 k-points) and 40 s (1,800 k-points) on 4 vCPUs (AMD EPYC).", "r²SCAN single point (49 atoms, 180 k-points, spin-polarised): 6.1 min on 32 vCPUs (AMD EPYC).", "Together these used 9.3 vCPU-hours.", "Its runs, timed or not, include those on the perfect crystal, but not any shared ones behind its element's energy."]}}